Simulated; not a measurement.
{"formula": "Na4US5", "space_group": "I4/m", "property": "electric field gradients and quadrupole couplings", "method": {"name": "r²SCAN", "program": "dft", "known_error": "In our tests on 74 crystals, 83 quadrupole couplings of various elements lay typically 10% from the measured ones, and within 25% four times in five, though small ones can be far off."}, "notes": ["The gradients are for atoms at rest. Vzz is the tensor's principal value of largest size. A coupling is the size of eQVzz/h, for the isotope's tabulated quadrupole moment Q (Stone, IAEA, INDC(NDS)-0833, 2021). A site's number counts its element's sites in the structure's order. The gradients are calculated with harder PAW data than usual, which can change the gradients at elements other than U by about a tenth.", "Spin–orbit coupling is left out, which can move the gradients at and beside U. In our tests it moved some heavy elements' by next to nothing, and Bi's in Bi₂Se₃ by over half.", "The remaining notes are on the crystal's structure and ground state.", "With spin–orbit coupling a gap in r²SCAN is usually too narrow, so it needn't be nearer the real one than the gap without."], "values": {"sites": {"Na": {"Vzz_1e21_V_per_m2": 0.79, "asymmetry": 0.06, "isotope": "23Na", "quadrupole_coupling_size_MHz": 1.99, "highest_NQR_line_MHz": 0.994}, "U": {"Vzz_1e21_V_per_m2": 26.3, "asymmetry": 0.0, "Vzz_axis": "along c (towards a neighbouring S)"}, "S1": {"Vzz_1e21_V_per_m2": 3.21, "asymmetry": 0.0, "isotope": "33S", "quadrupole_coupling_size_MHz": 5.38, "highest_NQR_line_MHz": 2.69}, "S2": {"Vzz_1e21_V_per_m2": -2.16, "asymmetry": 0.38, "isotope": "33S", "quadrupole_coupling_size_MHz": 3.62, "highest_NQR_line_MHz": 1.85}}}, "structure": {"cell": {"a": 8.969, "c": 5.518}, "sites": [["Na", "8h", 0.1988, 0.4006, 0], ["U", "2a", 0, 0, 0], ["S", "2b", 0, 0, 0.5], ["S", "8h", 0.0836, 0.7326, 0]], "relaxed_in": "r²SCAN", "starting_structure": "a calculated one from the Open Quantum Materials Database"}, "ground_state": {"method": "r²SCAN", "program": "dft", "energy_above_hull_meV_per_atom": 31, "magnetic_order": "none"}, "notes_on_the_results": {"notes": ["The remaining notes are on the crystal's structure and ground state.", "At its size, the gap in r²SCAN is typically 20 to 40% too narrow, by our tests, and can be under half the real one."]}, "run_times": {"this_property": ["r²SCAN single point with electric field gradients (10 atoms, 180 k-points, 800 eV cutoff): 40 s on 4 vCPUs (Intel Xeon)."]}}